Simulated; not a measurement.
{"material": "amorphous Sb₃₃Se₄₅Te₂₂", "family": "infrared chalcogenide glasses", "design": {"base": "Se", "second": "Sb", "second_percent": 33, "third": "Te", "third_percent": 22, "fourth": null, "fourth_percent": 0}, "nominal_atomic_percent": {"Sb": 33.0, "Se": 45.0, "Te": 22.0}, "method": "A learned potential (a NEP) made 4 melts of about 100 atoms at 1400 K. The DFT code then cooled them on r²SCAN+rVV10's own forces, from 1200 to 300 K at 14 K/ps under 0.3 GPa, at Γ, with large-core PAW datasets, a cutoff of 300 eV, a smearing of 0.15 eV, steps of 10 fs and a loose convergence of the electrons. It then relaxed the atoms and the volume at 0 K, with its usual datasets. The load was chosen to bring six trial glasses near their measured densities when a learned potential cooled them. So fast a quench leaves more disorder than a real glass has, and the composition may really crystallise or unmix. The DFT code calculated the cells in r²SCAN+rVV10 at Γ, without spin. A cell counts as relaxed if no force is over 0.15 eV/Å. A learned potential proposes how the ions follow a strain or a field, and directions in which it slides are pinned. That can leave one cell's modulus a fifth too high. The moduli are Voigt's averages, an upper bound. Neighbours are counted within 0.4 Å of the sum of their covalent radii but not across four-membered rings, and their means are over the atoms. The mean bond length averages each kind of bond's median. The formation energy is from the elements' crystals, in the same build and at the same cutoff but on their own k-meshes, with no correction. The electrons' responses are plain r²SCAN's. ε∞ and the Born charges are by perturbation theory, on a shifted 2×2×2 mesh. The spectrum is the DFT code's, of independent electrons on a 2×2×2 mesh, with the empty bands raised by HSE06's shift. Tauc's line is fitted where α is 100,000 to 400,000 per cm. The index is at 1550 nm, from that spectrum alone. The index leaves out the defects' absorption, below the Tauc gap or under 0.25 eV in r²SCAN. From that cut up to the foot of the range of Tauc's fit, or to 0.2 eV above the cut if that is higher, ε₂ is capped by a curve of Tauc's form, (1 − cut/E)², which is scaled to meet the spectrum there, so that ε₂ falls to zero with no step. That shape is a choice. The index's standard error holds the cut and the cap still. A nearly gapless cell's index can be a fifth from the others'. In plain r²SCAN the mean gap of the cells is 0.98 eV at Γ, but 0.90 eV on the spectrum's mesh, so a gap at Γ can overstate a cell's band gap.", "check_against_measurements": "None of these values has been checked against measurements.", "density_g_per_cm3": {"mean": 5.244, "standard_error": 0.028, "cells": 4}, "youngs_modulus_gpa": null, "refractive_index": {"mean": 3.419, "standard_error": 0.03, "cells": 4}, "static_dielectric_constant": {"mean": 25.245, "standard_error": 1.47, "cells": 4}, "tauc_gap_ev": {"mean": 1.202, "standard_error": 0.026, "cells": 4}, "mean_coordination": {"mean": 2.44, "standard_error": 0.01, "cells": 4}, "mean_bond_length_angstrom": {"mean": 2.674, "standard_error": 0.002, "cells": 4}, "formation_energy_ev_per_atom": {"mean": -0.103, "standard_error": 0.004, "cells": 4}, "reuss_lower_bound_on_youngs_modulus_gpa": null, "neighbours": {"Sb": {"Sb": {"number": 0.045, "median_distance_angstrom": 2.92}, "Se": {"number": 2.424, "median_distance_angstrom": 2.629}, "Te": {"number": 0.667, "median_distance_angstrom": 2.858}}, "Se": {"Sb": {"number": 1.778, "median_distance_angstrom": 2.629}, "Se": {"number": 0.022, "median_distance_angstrom": 2.417}, "Te": {"number": 0.272, "median_distance_angstrom": 2.583}}, "Te": {"Sb": {"number": 1.0, "median_distance_angstrom": 2.858}, "Se": {"number": 0.557, "median_distance_angstrom": 2.583}, "Te": {"number": 0.591, "median_distance_angstrom": 2.779}}}, "spectrum": {"note": "Near and below the gap it includes the defect states that so fast a quench leaves. There one cell's transition can dominate, and so coarse a mesh can exaggerate it.", "photon_energy_ev": [0.2, 0.7, 1.2, 1.7, 2.2, 2.7, 3.2, 3.7, 4.2], "epsilon_2": [0.0, 0.0, 0.09, 3.987, 9.63, 13.629, 14.401, 13.8, 12.125]}, "each_cells_hse06_gap_between_levels_at_gamma_ev": [1.367, 1.461, 1.287, 1.237], "hse06_shift_of_the_spectrum_ev": 0.372, "each_cells_refractive_index": [3.4, 3.427, 3.495, 3.352], "notes_on_the_results": {"why_null": "Values of youngs_modulus_gpa and reuss_lower_bound_on_youngs_modulus_gpa that aren't known to be sound are left out.", "remarks": ["HSE06's highest filled and lowest empty levels at Γ may be a defect's.", "HSE06's shift is how much further apart it puts the six levels on each side of the gap, on average, than r²SCAN does.", "Tauc's line is fitted to the cells' mean r²SCAN spectrum of independent electrons, raised by HSE06's shift, where α is 100,000 to 400,000 cm⁻¹.", "The cells that have a spectrum have a mean density of 5.244 g/cm³.", "The index depends on the place and the shape of its cut. With a linear ramp from 0.2 eV below the cut to 0.2 eV above it, in place of the cap, it would be 3.419."]}, "run_times": ["melt and quench on a learned NEP in LAMMPS, and an anneal on PET-MAD-S 1.6, of which only 4 hot melts are used here, 6 runs (98 to 102 atoms): 1,035 to 1,660 s each on 4 vCPUs (AMD EPYC).", "r²SCAN+rVV10 dynamics in the DFT code, for one of a quench's four stages, 16 runs (98 to 102 atoms): 164 to 405 s each on one H100.", "r²SCAN+rVV10 relaxation, 4 runs (98 to 102 atoms): 329 to 728 s each on 8 vCPUs (Intel Xeon).", "r²SCAN optical spectrum and HSE06 levels in the DFT code, 4 runs (98 to 102 atoms): 134 to 274 s each on 16 vCPUs (AMD EPYC, Intel Xeon).", "r²SCAN+rVV10 elastic constants in the DFT code, with the ions' moves proposed by the learned potential PET-MAD-S 1.6, 4 runs (98 to 102 atoms): 158 to 251 s each on 16 vCPUs (AMD EPYC).", "r²SCAN response to a field in the DFT code, 4 runs (98 to 102 atoms): 23 to 25 s each on one H100.", "r²SCAN+rVV10 force constants in the DFT code, along moves proposed by the learned potential PET-MAD-S 1.6, 4 runs (98 to 102 atoms): 136 to 289 s each on 16 vCPUs (AMD EPYC, Intel Xeon)."]}